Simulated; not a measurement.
{"formula": "Na3MgHP2O8", "space_group": "P-1", "property": "surface energy and band edges", "of": {"face": "(0 0 1)", "termination": "half a plane of NaH, with O at 0.29 Å beneath it as cut"}, "method": {"name": "r²SCAN on a slab, with HSE06 for the band edges that are marked so", "program": "dft", "known_error": "In our tests on ten faces, ionisation energies were on average 0.4 eV off in HSE06 and 0.8 in r²SCAN, and up to 1.1 and 1.7 too low (MgO), and seven faces' affinities 0.3 and 0.4 eV off on average, and up to 0.9 and 1.2; the surface energy is untested."}, "notes": ["The band edges are the crystal's own, and leave out the face's states in the gap.", "The cut leaves half of one plane on each side, and a face that ends in a whole plane can have very different values.", "The cut breaks 21.0 Na–O (2.31 to 2.47 Å) and 4.2 H–O (1.20 Å) bonds per nm², for the two new faces together.", "The slab is bare and stoichiometric. A learned potential (PET-OMat) chose its cut and starting positions, from which r²SCAN relaxed it, with its middle held. A reconstruction may have been missed.", "The remaining notes are on the crystal's structure and ground state.", "The gap in r²SCAN is typically 20 to 30% too narrow, by our tests."], "caution": "Some of these results are doubtful; see the notes after them.", "structure": {"cell": {"a": 5.148, "b": 5.196, "c": 6.806, "alpha": 90.42, "beta": 91.74, "gamma": 117.17}, "sites": [["Na", "1a", 0, 0, 0], ["Na", "2i", 0.3375, 0.7029, 0.713], ["Mg", "1b", 0, 0, 0.5], ["H", "1c", 0, 0.5, 0], ["P", "2i", 0.3384, 0.6451, 0.2568], ["O", "2i", 0.2114, 0.3177, 0.2887], ["O", "2i", 0.2146, 0.783, 0.4006], ["O", "2i", 0.2414, 0.6863, 0.0428], ["O", "2i", 0.3269, 0.2078, 0.7275]], "relaxed_in": "r²SCAN", "starting_structure": "a measured one from the Crystallography Open Database", "slab": {"atoms": 90, "thickness_A": 20.4, "surface_cell": {"a": 5.2, "b": 9.17, "gamma": 93.1}}}, "values": {"surface_energy_J_per_m2": 0.55, "ionisation_energy_eV": 6.1, "electron_affinity_eV": 0.26, "ionisation_energy_hse06_eV": 6.94, "electron_affinity_hse06_eV": 0.0, "gap_at_face_eV": 4.89, "filled_surface_states_above_valence_top_eV": 0.26, "empty_surface_states_below_conduction_bottom_eV": 0.69, "tensile_surface_stress_averaged_over_directions_N_per_m": 0.8, "outer_atoms_move_out_from_slab_middle_A": {"H": -0.35, "Na": -0.3}}, "ground_state": {"method": "r²SCAN", "program": "dft", "energy_above_hull_meV_per_atom": 0, "magnetic_order": "none"}, "notes_on_the_results": {"notes": ["Relaxing moves H atoms by up to 1.4 Å, so the values are of a face that has rearranged, and may no longer end as it was cut.", "The lowest of the face's empty states lies only 0.95 eV under the vacuum level, and so may reach well outside the face."]}, "run_times": {"this_property": ["The learned potential PET-OMat, first guess at the structure, which DFT may not use (15 atoms): 10 s on 4 vCPUs (AMD EPYC).", "The learned potential PET-OMat, screening and relaxations of candidate slabs, 3 runs (at most 128 atoms): from 2.6 min (1 face) to 18 min (16 faces) on 16 vCPUs (Intel Xeon), summing to 24 min.", "r²SCAN relaxation in a fixed cell, 6 runs (cell with vacuum): from 34 s (90 atoms, 4 k-points, 6 steps) to 91 s (150 atoms, 6 k-points, 10 steps) on 16 vCPUs (AMD EPYC), summing to 5.7 min.", "r²SCAN single point, 12 runs: from 4 s (30 atoms, 36 k-points) to 81 s (150 atoms, 8 k-points, cell with vacuum) on 16 vCPUs (AMD EPYC), summing to 5.2 min.", "r²SCAN single point with band energies, 3 runs (cell with vacuum): from 53 s (90 atoms, 12 k-points, bands at 22 k-points) to 3.2 min (150 atoms, 8 k-points, bands at 22 k-points) on 16 vCPUs (AMD EPYC), summing to 5.2 min.", "r²SCAN single point with band energies (15 atoms, 48 k-points, bands at 1 k-point): 10 s on 4 vCPUs (AMD EPYC).", "HSE06 single point with band energies (15 atoms, 48 k-points, bands at 1 k-point): 8 s on 16 vCPUs (AMD EPYC).", "HSE06 single point, 3 runs (cell with vacuum): from 68 s (60 atoms, 6 k-points) to 99 s (90 atoms, 3 k-points) on 16 vCPUs (AMD EPYC), summing to 4.2 min.", "Together these used 12 vCPU-hours.", "These runs were for 3 cuts of its faces together."]}}